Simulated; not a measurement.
{"formula": "HoAu2In", "space_group": "Fm-3m", "property": "relaxed structure and formation energy", "method": {"name": "r²SCAN", "program": "our DFT code", "known_error": "On compounds of trivalent lanthanides with 4f in the core in our tests, it missed measured volumes by 1.5% and five formation enthalpies by 0.1 eV per atom on average. Its competing phases and elements may have used one too. Put on one zero, their energies agreed within 0.13 meV per atom in nine of ten, but about one magnetic run in fifty ended in another state."}, "notes": ["A learned potential took the relaxation's first steps, and DFT finished it. No distortion of lower symmetry was looked for, except any that an order of spins or orbitals brings, so the crystal may be unstable against one.", "The values with spin–orbit coupling rest on a further run, with no atom moved. All the others leave it out. The coupling's change in the states at the Fermi level is from a coarse mesh of k-points, which in our tests left it up to 0.06 per eV per atom off.", "The hull is built from a list of measured and predicted phases of these elements, in the same method. Most of those were relaxed by a learned potential and then loosely by DFT, which in a few left the potential's cell as it was.", "The states at the Fermi level are averaged over about 0.1 eV.", "The formation energy is relative to hcp Ho (taken without spin, though weak 5d moments would lower it by about 20 meV per atom), fcc Au and tetragonal In.", "Our list of phases has no other structure of this formula, so none was compared.", "Ho is calculated as trivalent, with its 4f electrons held in the core, so their moment and levels are left out. Its PAW file is pslibrary's, regenerated with an added f projector that was set by agreement with VASP.", "Holding 4f in the core leaves false steps in formation energy from one lanthanide to the next. The energy above the hull mostly cancels these steps. A frozen 4f shell overstates the lanthanides' contraction. In our r²SCAN tests against measured cells, insulators' volumes were typically 2% too large with Pr or Nd and 1 to 2% too small with Dy to Tm, against 0.5% too large with Y, La or Lu.", "Its values with spin–orbit coupling are our DFT code's without it, plus the changes that VASP finds in r²SCAN, since our DFT code can't add it with our PAW files that hold 4f electrons in the core."], "values": {"formation_energy_eV_per_atom": -0.792, "energy_above_hull_meV_per_atom": 0, "band_gap_eV": 0.0, "states_at_fermi_level_per_eV_per_atom": 0.38, "unenhanced_sommerfeld_coefficient_mJ_per_K2_per_mol_of_atoms": 0.9, "density_g_per_cm3": 13.54, "volume_Å3_per_atom": 20.65, "magnetic_order_without_4f_moments": "none", "formation_energy_with_spin_orbit_eV_per_atom": -0.79, "band_gap_with_spin_orbit_eV": 0.0, "states_at_fermi_level_with_spin_orbit_per_eV_per_atom": 0.37, "dimensions_of_bonding": 3, "is_polar": false, "nearest_neighbours_Å": {"Au–In": 2.99, "Ho–Au": 2.99}, "neighbours": {"Ho": "8 Au at 2.99 Å and 6 In at 3.46 Å", "Au": "4 Ho at 2.99 Å, 4 In at 2.99 Å and 6 Au at 3.46 Å", "In": "8 Au at 2.99 Å and 6 Ho at 3.46 Å"}, "lowest_mixture_of_other_formulas": [{"formula": "HoAu2", "space_group": "I4/mmm", "share_of_atoms": 0.5, "formation_energy_eV_per_atom": -0.962, "structure_is_from": "the Materials Project"}, {"formula": "AuIn2", "space_group": "Fm-3m", "share_of_atoms": 0.25, "formation_energy_eV_per_atom": -0.312, "structure_is_from": "the Materials Project"}, {"formula": "HoAuIn", "space_group": "P-62m", "share_of_atoms": 0.25, "formation_energy_eV_per_atom": -0.873, "structure_is_from": "the Materials Project"}], "energy_above_that_mixture_meV_per_atom": -15}, "measured": ["Measured at an unlisted temperature: a = 6.870 Å (Besnus et al., Journal of the Less Common Metals, 1986; COD 1510422). The relaxed volume is 1.9% larger.", "Measured: volume 20.27 Å³/atom (diffraction)."], "structure": {"cell": {"a": 6.913}, "sites": [["Ho", "4a", 0, 0, 0], ["Au", "8c", 0.25, 0.25, 0.25], ["In", "4b", 0.5, 0.5, 0.5]], "relaxed_in": "r²SCAN", "before_relaxation": {"source": "a measured one from the Crystallography Open Database", "space_group": "Fm-3m", "cell": {"a": 6.87}, "sites": [["Ho", "4a", 0, 0, 0], ["Au", "8c", 0.25, 0.25, 0.25], ["In", "4b", 0.5, 0.5, 0.5]]}}, "notes_on_the_results": {"notes": ["The relaxed crystal is itself among the listed phases, one from the Materials Project, and the Materials Project or the COD lists a sample in its space group.", "No lower state came from starting with parallel spins."]}, "run_times": {"relaxation_and_ground_state": ["The learned potential PET-OMat, first guess at the structure, which DFT may not use (4 atoms): 13 s on 4 vCPUs (AMD EPYC).", "Our DFT code, r²SCAN single point, 4 runs (4 atoms): from 4 s (7×7×7 k-mesh, light settings) to 9 s (7×7×7 k-mesh, spin-polarised, light settings) on 4 vCPUs (AMD EPYC), summing to 23 s.", "Our DFT code, r²SCAN relaxation, 2 runs (4 atoms): 10 s (8×8×8 k-mesh, 4 steps) and 12 s (14×14×14 k-mesh, 5 steps) on 4 vCPUs (AMD EPYC).", "Our DFT code, r²SCAN single point with band energies (4 atoms, 8×8×8 k-mesh, bands at 108 k-points): 7 s on 4 vCPUs (AMD EPYC)."]}}